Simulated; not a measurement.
{"formula": "Rh", "space_group": "Fm-3m", "property": "dilute substitutional solute", "of": {"solute": "Co"}, "method": {"name": "r²SCAN supercell, relaxed in a fixed cell and corrected for its strain", "program": "dft", "known_error": "In pure non-magnetic metals, plain r²SCAN missed 22 measured heats of solution by 0.13 eV on average and up to 0.5, 32 changes of volume by 0.6 Å³ and up to 3.8, with transition metals' the worst, and 18 bindings with a vacancy by 0.07 eV and up to 0.2, and all three heats at saturation were 0.3 to 0.7 eV too high."}, "notes": ["One atom of Co took the place of one of Rh in a supercell of 48 atoms that repeats every 9.3 Å, and the atoms were relaxed in the fixed cell.", "No site between the atoms was calculated. Each relaxation kept its starting symmetry, so a lower form with less would have been missed. Zero-point motion and the entropy of vibrations are left out."], "structure": {"cell": {"a": 3.8}, "sites": [["Rh", "4a", 0, 0, 0]], "relaxed_in": "r²SCAN", "starting_structure": "a measured one from the Crystallography Open Database"}, "values": {"replaces": "Rh", "heat_of_solution_from_its_element_eV": 0.21, "heat_of_solution_at_saturation_eV": 0.27, "change_of_volume_Å3_per_solute_atom": -1.9, "solute_moment_μB": 2.2}, "ground_state": {"method": "r²SCAN", "program": "dft", "energy_above_hull_meV_per_atom": 0, "magnetic_order": "none"}, "notes_on_the_results": {"notes": ["Its heat of solution is 0.21 eV, counted from ferromagnetic fcc Co (space group Fm-3m, lower in r²SCAN than its usual form). At saturation the heat is 0.27 eV, with a chemical potential, counted from the element at 0 K, of −0.05 eV for Co, in equilibrium with solid Co₇Rh₆ from our own calculations. That heat depends on how stable solid Co₇Rh₆ really is, for which only a predicted structure was used. The higher that is, the less dissolves. r²SCAN puts the magnetic metal Co too low in energy beside many of its compounds, so a heat that is counted from it may be some tenths of an eV too high, above all where the solute loses its moment.", "Relaxing moves the nearest atoms: 12 Rh by 0.02 Å inwards on average. By the cell's stress and the host's bulk modulus, each atom of Co would shrink the crystal by 1.9 Å³, or 14% of a mean atom's volume. The Co has a moment of 2.22 μB. A real solute's may fluctuate or be screened, which this calculation can't show, and its size and heat depend on it. The cell has a net moment of 3.54 μB, along the solute's. The host's largest moments, up to 0.15 μB, are on 4 Rh at 2.7 Å from the solute's site."]}, "run_times": {"this_property": ["Choice of a supercell: 4 s on 16 vCPUs (AMD EPYC).", "r²SCAN single point, 3 runs (1 atom, 12,096 k-points): 37 to 44 s each on 4 vCPUs (AMD EPYC), summing to 2.0 min.", "r²SCAN single point, 2 runs (48 atoms, spin-polarised): 56 s (3×3×3 k-mesh) and 6.8 min (252 k-points) on 16 vCPUs (AMD EPYC).", "r²SCAN relaxation in a fixed cell, 3 runs (48 atoms, 3×3×3 k-mesh): from 31 s (3 steps) to 1.7 min (spin-polarised, 4 steps) on 16 vCPUs (AMD EPYC), summing to 2.8 min.", "Together these used 3.0 vCPU-hours.", "Its runs, timed or not, include those on the perfect crystal, but not any shared ones behind its elements' energies and its competing phases."]}}